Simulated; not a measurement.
{"formula": "V3WRu2", "space_group": "Cmmm", "property": "plasma frequency and Fermi velocity", "method": {"name": "r²SCAN", "program": "The DFT code and BoltzTraP2 26.3.1", "known_error": "In our tests on 28 metals, its plasma frequencies missed the measured ones by 13% in the median and were mostly too high, most of all in the magnets Fe and FeSn, at 1.7 and 2.6 times the measured."}, "notes": ["BoltzTraP2 interpolated the bands from 10912 irreducible k-points. The sums over the Fermi surface are at 300 K, without spin–orbit coupling. The plasma frequency is Drude's, unscreened. All electrons are taken to have one mean free path λ, which isn't calculated. Correlations that make electrons heavier are left out."], "structure": {"cell": {"a": 4.26, "b": 12.785, "c": 6.031}, "sites": [["V", "4k", 0, 0, 0.2488], ["V", "8n", 0, 0.3326, 0.2487], ["W", "4i", 0, 0.1656, 0], ["Ru", "2b", 0.5, 0, 0], ["Ru", "2c", 0.5, 0, 0.5], ["Ru", "4j", 0, 0.166, 0.5]], "relaxed_in": "r²SCAN", "starting_structure": "a calculated one from the Alexandria database"}, "values": {"plasma_frequency_eV": 3.84, "rms_fermi_velocity_1e5_m_per_s": 2.97, "resistivity_times_mean_free_path_1e-16_ohm_m2": 11.3, "lowest_plasma_frequency_eV": 3.78, "highest_plasma_frequency_eV": 3.89, "resistivity_times_mean_free_path_along_best_axis_1e-16_ohm_m2": 11.2, "resistivity_times_mean_free_path_along_worst_axis_1e-16_ohm_m2": 11.5}, "ground_state": {"method": "r²SCAN", "program": "dft", "energy_above_hull_meV_per_atom": 22, "magnetic_order": "none"}, "notes_on_the_results": {"notes": ["The plasma frequency is 3.89 eV along a, 3.84 along b and 3.78 along c, with a root mean square of 3.84. On their own k-mesh, these sums have 0.87 states per eV and atom at the Fermi level.", "The resistivity times λ is 11.2 × 10⁻¹⁶ Ω m² along a, 11.3 along c and 11.5 along b, with a harmonic mean of 11.3."]}, "run_times": {"this_property": ["r²SCAN single point with band energies, 27 runs (12 atoms, 270 k-points): from 9 s (bands at 88 k-points) to 47 s (bands at 909 k-points) on 16 vCPUs (AMD EPYC), summing to 11 min.", "BoltzTraP2, band interpolation and Boltzmann transport, 4 runs (12 atoms, 12 bands): from 7 s (88 irreducible k-points) to 15 s (1,463 irreducible k-points) on 4 vCPUs (AMD EPYC), summing to 38 s.", "BoltzTraP2, band interpolation and Boltzmann transport, 2 runs (12 atoms, 12 bands): 59 s (4,048 irreducible k-points) and 10 min (10,912 irreducible k-points) on 32 vCPUs (AMD EPYC).", "Together these used 8.9 vCPU-hours."]}}